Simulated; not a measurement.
{"formula": "Ba5SbP2", "space_group": "I4/mcm", "property": "Mössbauer parameters", "of": {"nucleus": "121Sb"}, "method": {"name": "r²SCAN+rVV10", "program": "dft", "known_error": "In our tests its isomer shifts missed 16 measured ones by 0.5 mm/s on average, and its quadrupole couplings missed 83 measured ones of various elements, three of them Sb's, by 10% in the median."}, "notes": ["The parameters are for atoms at rest. Velocities are for the γ ray of 37.13 keV. The coupling is eQVzz, for the ground level's tabulated quadrupole moment Q of −543 mb (Stone, IAEA, INDC(NDS)-0833, 2021).", "The hyperfine field rests on the calculated magnetic order, leaves out its orbital and dipolar parts, and isn't given as a value. At Sb in Pd₂MnSb it was 15% too large (Phys. Rev. C 13, OSTI 7362589).", "The isomer shift is against InSb, from the density at the nucleus by a straight line that is fitted to the measured shifts of 16 sites. In our tests that line put InSb itself at +0.47 mm/s, and not at zero. How well it ranks similar crystals hasn't been tested.", "Spin–orbit coupling is left out, which can move the gradients at and beside Sb. In our tests it moved some heavy elements' by next to nothing, and Bi's in Bi₂Se₃ by over half.", "The gradients are those of the magnetic state, whose order, uneven filling of the orbitals or slight distortion can give a site a gradient or an asymmetry that the structure's symmetry forbids."], "caution": "The crystal's structure or ground state is in some doubt; see the notes after the results.", "structure": {"cell": {"a": 8.871, "c": 15.254}, "sites": [["Ba", "4c", 0, 0, 0], ["Ba", "16l", 0.1521, 0.6521, 0.1328], ["Sb", "4a", 0, 0, 0.25], ["P", "8h", 0.3437, 0.8437, 0]], "relaxed_in": "r²SCAN+rVV10", "starting_structure": "a guess, made by putting other elements into another crystal's structure, and relaxing or resizing it with learned potentials"}, "values": {"sites": {"Sb": {"isomer_shift_mm_per_s": 1.13, "quadrupole_coupling_mm_per_s": 0.32, "Vzz_1e21_V_per_m2": -0.72, "asymmetry": 0, "Vzz_axis": "along c (towards a neighbouring Ba)", "contact_hyperfine_field_T": null}}}, "ground_state": {"method": "r²SCAN+rVV10", "program": "dft", "energy_above_hull_meV_per_atom": 0, "magnetic_order": "ferromagnetic", "kind_of_order_is_decided_in_this_method": false}, "notes_on_the_results": {"notes": ["At Sb the calculation gives a contact hyperfine field of +4.2 T, counted as positive along the crystal's net spin moment.", "By Löwdin's projections, Sb's valence shell holds 1.57 s and 4.01 p electrons, of which the p orbital along the axis of Vzz holds 1.32 electrons, and the two across it 1.34 each on average. These counts move charge from anions to cations, so they compare only between sites with like neighbours, and to about 0.03 electron. In our tests an imbalance of under 0.2 electron followed the gradient poorly. In a few test crystals an s electron was worth about −19 mm/s of shift, and a p electron +1.", "The remaining notes are on the crystal's structure and ground state.", "The magnetic order is undecided, since a rougher run with opposed spins, which are slight within the atomic spheres, ended near or below parallel spins and wasn't followed up. DFT often gives a metal weak moments that the real one lacks, so this one's may not be real.", "The ground state's bands, in r²SCAN+rVV10, touch or overlap only slightly, and that functional can close a real gap."]}, "run_times": {"this_property": ["r²SCAN+rVV10 single point with electric field gradients, 2 runs (16 atoms, spin-polarised): 48 s (144 k-points) and 71 s (7×7×7 k-mesh) on 16 vCPUs (AMD EPYC).", "r²SCAN+rVV10 single point (16 atoms, 144 k-points, spin-polarised): 72 s on 16 vCPUs (AMD EPYC).", "Together these used 51 vCPU-minutes."]}}